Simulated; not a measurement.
{"formula": "CrGeVO6", "space_group": "P4_2nm", "property": "electric field gradients and quadrupole couplings", "method": {"name": "r²SCAN+U (U = 1 eV on Cr and 1 eV on V)", "program": "dft", "known_error": "In our tests on 74 crystals, none a known magnet or with a U, 83 quadrupole couplings lay typically 10% from the measured ones, but small ones can be far off, and in four salts with nearly degenerate d orbitals Fe's Mössbauer splittings were mostly 1.6 to 3 times too large."}, "notes": ["The gradients are for atoms at rest. Vzz is the tensor's principal value of largest size. A coupling is the size of eQVzz/h, for the isotope's tabulated quadrupole moment Q (Stone, IAEA, INDC(NDS)-0833, 2021). A site's number counts its element's sites in the structure's order.", "The gradients are those of the magnetic state, whose order, uneven filling of the orbitals or slight distortion can give a site a gradient or an asymmetry that the structure's symmetry forbids. Where it makes a site's atoms differ, the largest is given. An NQR line leaves out the hyperfine field of that order, which would split it.", "The remaining notes are on the crystal's structure and ground state.", "In our tests on oxides, the gap in r²SCAN with a U missed measured ones by 0.5 eV on average, and was about as often too wide as too narrow.", "r²SCAN+U can choose the wrong magnetic order, or give one to a crystal that really has none."], "caution": "Some of these results are doubtful; see the notes after them.", "values": {"sites": {"Cr": {"Vzz_1e21_V_per_m2": 0.29, "asymmetry": 0.06, "isotope": "53Cr", "quadrupole_coupling_size_MHz": 1.04, "highest_NQR_line_MHz": 0.52}, "Ge": {"Vzz_1e21_V_per_m2": 5.17, "asymmetry": 0.41, "isotope": "73Ge", "quadrupole_coupling_size_MHz": 24.5, "highest_NQR_line_MHz": 4.03}, "V": {"Vzz_1e21_V_per_m2": 1.48, "asymmetry": 0.86, "Vzz_axis": "at right angles to c (towards a neighbouring O)", "isotope": "51V", "quadrupole_coupling_size_MHz": 1.86, "highest_NQR_line_MHz": 0.366}, "O1": {"Vzz_1e21_V_per_m2": -6.34, "asymmetry": 0.56, "isotope": "17O", "quadrupole_coupling_size_MHz": 3.92, "highest_NQR_line_MHz": 1.12}, "O2": {"Vzz_1e21_V_per_m2": -8.26, "asymmetry": 0.57, "isotope": "17O", "quadrupole_coupling_size_MHz": 5.11, "highest_NQR_line_MHz": 1.45}, "O3": {"Vzz_1e21_V_per_m2": -6.19, "asymmetry": 0.75, "isotope": "17O", "quadrupole_coupling_size_MHz": 3.83, "highest_NQR_line_MHz": 1.06}}}, "structure": {"cell": {"a": 4.488, "c": 8.626}, "sites": [["Cr", "2a", 0, 0, 0], ["Ge", "2a", 0, 0, 0.3323], ["V", "2a", 0, 0, 0.672], ["O", "4c", 0.1883, 0.1883, 0.4992], ["O", "4c", 0.1975, 0.1975, 0.1714], ["O", "4c", 0.1994, 0.1994, 0.8222]], "relaxed_in": "r²SCAN+U (U = 1 eV on Cr and 1 eV on V)", "starting_structure": "a calculated one from the Alexandria database"}, "ground_state": {"method": "r²SCAN+U", "program": "dft", "energy_above_hull_meV_per_atom": 58, "magnetic_order": "antiferromagnetic"}, "notes_on_the_results": {"notes": ["By Löwdin's projections, V's d orbitals hold 3.07 electrons, and dxy + dx²−y² − (dxz + dyz)/2 − dz² is −0.14, with z along the axis of Vzz. These counts move charge from anions to cations, so they compare only between sites with like neighbours, and to about 0.03 electron. A positive imbalance makes Vzz more positive, but uneven p orbitals, which aren't counted, often outweigh it.", "Where the asymmetry is near 1, Vzz's sign and axis say little."]}, "run_times": {"this_property": ["r²SCAN+U single point with electric field gradients (36 atoms, 147 k-points, spin-polarised): 34 s on 16 vCPUs (AMD EPYC).", "r²SCAN+U single point (36 atoms, 147 k-points, spin-polarised): 40 s on 16 vCPUs (AMD EPYC).", "Together these used 20 vCPU-minutes."]}}